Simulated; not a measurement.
{"formula": "Co4ZnGa11", "space_group": "P2/m", "property": "electric field gradients and quadrupole couplings", "method": {"name": "r²SCAN", "program": "dft", "known_error": "In our tests on 74 crystals, 83 quadrupole couplings of various elements lay typically 10% from the measured ones, and within 25% four times in five, though small ones can be far off."}, "notes": ["The gradients are for atoms at rest. Vzz is the tensor's principal value of largest size. A coupling is the size of eQVzz/h, for the isotope's tabulated quadrupole moment Q (Stone, IAEA, INDC(NDS)-0833, 2021). A site's number counts its element's sites in the structure's order."], "caution": "Some of these results are doubtful; see the notes after them.", "structure": {"cell": {"a": 6.18, "b": 6.32, "c": 6.237, "beta": 90.1}, "sites": [["Co", "2m", 0.1585, 0, 0.6478], ["Co", "2n", 0.3443, 0.5, 0.1569], ["Zn", "1a", 0, 0, 0], ["Ga", "1b", 0, 0.5, 0], ["Ga", "1g", 0.5, 0, 0.5], ["Ga", "1h", 0.5, 0.5, 0.5], ["Ga", "4o", 0.1497, 0.2357, 0.3391], ["Ga", "4o", 0.346, 0.254, 0.8506]], "relaxed_in": "r²SCAN", "starting_structure": "a calculated one from the Materials Project"}, "values": {"sites": {"Co1": {"Vzz_1e21_V_per_m2": 1.47, "asymmetry": 0.9, "isotope": "59Co", "quadrupole_coupling_size_MHz": 15.0, "highest_NQR_line_MHz": 2.92}, "Co2": {"Vzz_1e21_V_per_m2": 1.06, "asymmetry": 0.81, "isotope": "59Co", "quadrupole_coupling_size_MHz": 10.8, "highest_NQR_line_MHz": 2.15}, "Zn": {"Vzz_1e21_V_per_m2": -12.2, "asymmetry": 0.09, "isotope": "67Zn", "quadrupole_coupling_size_MHz": 35.9, "highest_NQR_line_MHz": 10.7}, "Ga1": {"Vzz_1e21_V_per_m2": -17.6, "asymmetry": 0.13, "Vzz_axis": "towards a neighbouring Co", "isotope": "69Ga", "quadrupole_coupling_size_MHz": 72.7, "highest_NQR_line_MHz": 36.5}, "Ga2": {"Vzz_1e21_V_per_m2": -19.4, "asymmetry": 0.11, "Vzz_axis": "towards a neighbouring Co", "isotope": "69Ga", "quadrupole_coupling_size_MHz": 80.1, "highest_NQR_line_MHz": 40.1}, "Ga3": {"Vzz_1e21_V_per_m2": -18.6, "asymmetry": 0.08, "Vzz_axis": "towards a neighbouring Co", "isotope": "69Ga", "quadrupole_coupling_size_MHz": 76.9, "highest_NQR_line_MHz": 38.5}, "Ga4": {"Vzz_1e21_V_per_m2": -13.6, "asymmetry": 0.82, "Vzz_axis": "towards a neighbouring Co", "isotope": "69Ga", "quadrupole_coupling_size_MHz": 56.3, "highest_NQR_line_MHz": 31.1}, "Ga5": {"Vzz_1e21_V_per_m2": -13.3, "asymmetry": 0.59, "Vzz_axis": "towards a neighbouring Co", "isotope": "69Ga", "quadrupole_coupling_size_MHz": 55.0, "highest_NQR_line_MHz": 29.0}}}, "ground_state": {"method": "r²SCAN", "program": "dft", "energy_above_hull_meV_per_atom": 0, "magnetic_order": "none"}, "notes_on_the_results": {"notes": ["By Löwdin's projections, Ga1's p orbital along the axis of Vzz holds 0.86 electrons, and the two across it 0.59 each on average; Ga2's p orbital along the axis of Vzz holds 0.87 electrons, and the two across it 0.55 each on average; Ga3's p orbital along the axis of Vzz holds 0.85 electrons, and the two across it 0.53 each on average. These counts move charge from anions to cations, so they compare only between sites with like neighbours, and to about 0.03 electron. In our tests such counts followed large changes of a gradient, but not always those of about 10%.", "At Co1, Co2 and Zn, a coarser mesh of k-points may change the gradient by up to a quarter, or by 0.04 × 10²¹ V/m² where it is small.", "Where the asymmetry is near 1, Vzz's sign and axis say little."]}, "run_times": {"this_property": ["r²SCAN single point with electric field gradients, 2 runs (16 atoms): 27 s (360 k-points) and 50 s (768 k-points) on 16 vCPUs (Intel Xeon).", "r²SCAN single point (16 atoms, 360 k-points): 41 s on 16 vCPUs (AMD EPYC).", "Together these used 31 vCPU-minutes."]}}